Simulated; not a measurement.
{"formula": "CsBeI3", "space_group": "C2/m", "property": "spin–orbit splittings at the band edges", "method": {"name": "r²SCAN with spin–orbit coupling", "program": "dft", "known_error": "In our tests on 11 semiconductors with no atom heavier than tellurium, r²SCAN's split-off energies were typically 5% under the measured ones (in Carrier and Wei, arXiv:cond-mat/0403409), while its gaps are usually too narrow, and its spin splittings have had only one test against measurement (Sakano et al., arXiv:1205.3005)."}, "notes": ["The bands, and so the gap, were made self-consistent with spin–orbit coupling, with no atom moved.", "The crystal has an inversion, which with time reversal keeps every level twofold, so no band's spins are split.", "Coordinates of k are in the reciprocal axes of the conventional cell.", "The remaining notes are on the crystal's structure and ground state.", "The gap of a halide in r²SCAN+rVV10 is typically 25 to 35% too narrow, by our tests.", "With spin–orbit coupling a gap in r²SCAN+rVV10 is usually too narrow, so it needn't be nearer the real one than the gap without."], "values": {"r²SCAN_gap_without_the_coupling_eV": 4.61, "r²SCAN_gap_with_the_coupling_eV": 4.37, "valence_top_at": "Γ", "conduction_bottom_at": "near k = (0.01, 0.33, 0)", "valence_spin_splitting_meV": 0, "valence_spin_splitting_coefficient_α_eV_Å": 0, "conduction_spin_splitting_meV": 0, "conduction_spin_splitting_coefficient_α_eV_Å": 0}, "structure": {"cell": {"a": 12.419, "b": 10.343, "c": 6.156, "beta": 92.19}, "sites": [["Cs", "4i", 0.1691, 0, 0.74], ["Be", "4g", 0, 0.3463, 0], ["I", "4i", 0.3952, 0, 0.213], ["I", "8j", 0.114, 0.2189, 0.2344]], "relaxed_in": "r²SCAN+rVV10", "starting_structure": "a guess, made by putting other elements into another crystal's structure, and relaxing or resizing it with learned potentials"}, "ground_state": {"method": "r²SCAN+rVV10", "program": "dft", "energy_above_hull_meV_per_atom": 0, "magnetic_order": "none"}, "notes_on_the_results": {"notes": ["Without the coupling, neither edge is a threefold level that lies clear of the other bands, so no split-off energy is given."]}, "run_times": {"this_property": ["r²SCAN single point, 2 runs (10 atoms): 4 s (30 k-points) and 9 s (90 k-points) on 4 vCPUs (AMD EPYC).", "r²SCAN single point with band energies, 2 runs (10 atoms, 30 k-points): 7 s (bands at 13 k-points) and 10 s (bands at 45 k-points) on 4 vCPUs (AMD EPYC).", "r²SCAN+SOC single point with band energies (10 atoms, 30 k-points, with a search for the band edges over many further k-points): 12 s on 16 vCPUs (AMD EPYC).", "Together these used 5.2 vCPU-minutes."]}}